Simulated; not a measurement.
{"formula": "V6CrGe", "space_group": "Amm2", "property": "Bader charges", "method": {"name": "r²SCAN, with Bader's analysis of the density", "program": "our DFT code", "known_error": "In our tests on over 100 crystals, our DFT code's and VASP's mean charges of an element differed by 0.01 e in the median, and by about 0.3 e at most, in perchlorates, where our DFT code's match a calculation with all the electrons."}, "notes": ["Sites are numbered by element in the order of the structure's list, and are given only where an element's atoms differ by 0.05 e or more.", "A Bader charge is not an oxidation state: in a salt it's usually smaller, and in an alloy it also counts how the atoms share the space.", "Our own script averages the atoms' charges, and gives any maximum of the density on a bond between two like atoms of a non-metal or metalloid to those atoms.", "Electrons between the atoms, as in an electride, count as an atom's unless the density has a maximum there.", "The remaining notes are on the crystal's structure and ground state.", "r²SCAN puts the magnetic metals Cr, Fe and Co too low in energy beside many of their compounds, so one that has been made can seem unstable, most of all where that element is among its competing phases."], "caution": "The crystal's structure or ground state is in some doubt; see the notes after the results.", "structure": {"cell": {"a": 4.191, "b": 5.91, "c": 8.395}, "sites": [["V", "2a", 0, 0, 0], ["V", "2b", 0.5, 0, 0.2564], ["V", "4d", 0, 0.2348, 0.2564], ["V", "4e", 0.5, 0.2445, 0.5069], ["Cr", "2a", 0, 0, 0.5141], ["Ge", "2b", 0.5, 0, 0.7604]], "relaxed_in": "r²SCAN", "starting_structure": "a calculated one from the Alexandria database"}, "values": {"mean_charges_e": {"V": 0.3, "Cr": -0.46, "Ge": -1.32}, "charges_of_unlike_sites_e": {"V1": 0.22, "V2": 0.11, "V3": 0.34, "V4": 0.38}, "mean_basin_volumes_Å3": {"V": 12.0, "Cr": 14.1, "Ge": 17.9}}, "ground_state": {"method": "r²SCAN", "program": "our DFT code", "energy_above_hull_meV_per_atom": 66, "magnetic_order": "none"}, "notes_on_the_results": {"notes": ["The remaining notes are on the crystal's structure and ground state.", "Another structure of this formula, one from Alexandria in space group Pm-3, lies 47 meV per atom below the crystal."]}, "run_times": {"this_property": ["Our DFT code, r²SCAN single point with Bader charges (8 atoms, 864 k-points): 76 s on 4 vCPUs (Intel Xeon)."]}}